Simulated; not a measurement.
{"material": "amorphous TeO₂", "defect": "interstitial F", "method": "These results are calculated by density functional theory, in the hybrid HSE06 unless a key names another functional. The film is modelled by 6 periodic cells, with no surface, which were chosen from 8 for a low energy and a wide gap. First the learned potential PET-MAD-S 1.6 quenched them from the melt at about 50 K/ps, with springs to keep hot anions from pairing. r²SCAN then aged each by keeping whichever of over 100 local disturbances lowered it, and r²SCAN+rVV10 relaxed it to zero stress. Plain r²SCAN then relaxed its atoms once more. Each site is a random hollow of a cell. The film only relaxes about the defect, and isn't melted or annealed with it, so an impurity that was there during growth may be bonded otherwise. The search can move the defect by a bond or more, and to another place at each charge. Our plane-wave PAW DFT code relaxed each charge at fixed volume and spin, first in r²SCAN (500 eV) from distorted starts and from the neighbouring charges' structures, and then in HSE06 (450 eV) from the best of those, at Γ. Spin–orbit coupling and zero-point motion are left out. Charged cells have Kumagai and Oba's correction, and vertical levels that of Gake et al., both in our own code, with the film's dielectric constants from perturbation theory in r²SCAN, at Γ in one to three of its cells.", "known_error": "In our tests, mostly on vacancies, H and main-group guests in oxides and nitrides, a site's thermodynamic level in HSE06 moved by 0.05 eV in VASP at the same structures (root mean square), by 0.2 in a cell four times as large, and by 0.2 with 60% more starts, which moved a mean of six sites by 0.1. Most hardly moved, and a few by 1 eV or more. Those starts moved HSE06's vertical levels by 0.4 eV, and formation energies in both HSE06 and r²SCAN by 0.2, apart from two sites in Si₃N₄. Where we compared them, HSE06's gaps of such cells lay from about 1.5 eV under measured ones (SiO₂ and AlN) to about 1 over (Nb₂O₅), so whether a level near an edge is in a real film's gap isn't settled.", "check_against_measurements": "In HSE06, eleven vertical levels in amorphous oxides were 0.9 eV from measured absorption, photoemission and detrapping energies (root mean square), which misses our bar of 0.6, though an absorption also has the attraction that these leave out. The error in a change was 1.2 eV, against 2.1 for predicting none. HSE06's thermodynamic levels in two silicate glasses failed against redox potentials in melts: under 80% of pairs were in order, and changes were worse than predicting none. A melt compensates each charge and these cells don't, and the errors follow the defect's charge, by about 1 eV for each unit.", "definitions": "A level is the Fermi level at which two relaxed charges are equal in energy, whatever barrier lies between them. A vertical level keeps the atoms of its first charge, and has no attraction between electron and hole. Each method's edges are its own highest filled and lowest empty levels of the same cell with nothing added. They can be tail states, and they and the film's own traps can lie on the miscoordinated atoms that a fast quench leaves. U is the level at which a charge gains an electron less that at which it loses one. It is given only at sites where every carrier is on or beside the defect, so its mean needn't be the difference of the mean levels. A carrier counts as spread if under about half of it lies in a sphere of 15 atoms' volume. So small a cell can't hold a shallow, hydrogen-like state. A state with no unpaired electron is spin-restricted. Each method has its own state of each charge, which is the lowest that it found, except that one with a spread carrier has to be 0.7 eV lower to count, and one with a carrier trapped elsewhere 0.5 eV. Charges that weren't tried can be lower, as the film itself can trap further carriers. A bond is any contact within 0.45 Å of the covalent radii's sum that no third atom bridges at over 80°. Formation energies have the Fermi level at the method's own valence edge, and exchange atoms with F₂ molecules. They leave out what the glass itself gained, where undoing the defect shows a gain. An atom's spin or share is that in its Voronoi cell.", "charges_tried": ["0", "−1"], "site": "6 of 6", "place_angstrom": [5.56, 3.42, 4.63], "the_host_cells_atoms_by_number_of_bonds_in_r2scan": {"O": {"1": 6, "2": 59, "3": 3}, "Te": {"3": 7, "4": 23, "5": 4}}, "structure_before_relaxing_made_from_the_r2scan_host": {"lattice_angstrom": [[11.893, 0.335, 0.009], [0.335, 11.0, 0.235], [0.012, 0.231, 12.333]], "positions_angstrom": {"O1": [7.55, 8.55, 1.08], "O2": [6.77, 0.76, 7.57], "O3": [0.49, 6.57, 5.17], "O4": [11.77, 10.83, 11.58], "O5": [7.14, 11.31, 1.65], "O6": [11.79, 1.25, 8.59], "O7": [9.92, 4.62, 5.18], "O8": [5.36, 3.52, 10.26], "O9": [9.12, 1.61, 8.93], "O10": [6.45, 7.18, 3.12], "O11": [2.31, 1.28, 10.06], "O12": [8.0, 2.45, 2.32], "O13": [5.99, 5.73, 5.47], "O14": [1.18, 7.8, 7.3], "O15": [2.62, 2.95, 5.1], "O16": [5.87, 5.89, 0.74], "O17": [2.37, 4.57, 7.22], "O18": [4.67, 8.47, 11.64], "O19": [0.33, 5.23, 8.66], "O20": [9.49, 1.94, 4.45], "O21": [5.15, 10.5, 9.87], "O22": [4.75, 3.03, 7.01], "O23": [12.02, 5.08, 3.08], "O24": [9.6, 10.71, 3.03], "O25": [7.17, 8.66, 9.95], "O26": [8.67, 8.79, 7.75], "O27": [10.53, 3.58, 7.85], "O28": [7.69, 4.19, 4.2], "O29": [2.49, 6.7, 11.8], "O30": [4.27, 6.38, 3.49], "O31": [3.87, 4.59, 1.78], "O32": [3.88, 9.08, 4.12], "O33": [2.95, 2.08, 1.41], "O34": [7.34, 9.42, 3.81], "O35": [8.97, 10.5, 5.77], "O36": [11.97, 7.04, 1.03], "O37": [1.68, 7.37, 3.15], "O38": [3.4, 7.02, 5.8], "O39": [10.39, 8.61, 10.47], "O40": [5.71, 2.93, 1.18], "O41": [11.02, 10.19, 7.47], "O42": [11.5, 9.58, 4.54], "O43": [5.98, 11.1, 5.32], "O44": [7.02, 6.63, 7.92], "O45": [2.05, 9.34, 12.25], "O46": [8.48, 6.97, 4.86], "O47": [4.93, 9.66, 1.68], "O48": [6.75, 1.27, 10.22], "O49": [10.68, 5.1, 12.23], "O50": [0.17, 1.71, 5.9], "O51": [1.97, 10.31, 7.0], "O52": [6.76, 5.85, 10.38], "O53": [2.38, 4.11, 10.01], "O54": [2.14, 0.41, 4.41], "O55": [8.4, 6.03, 1.86], "O56": [5.5, 9.28, 7.5], "O57": [9.94, 6.26, 7.27], "O58": [1.45, 4.14, 0.64], "O59": [4.45, 5.66, 8.64], "O60": [4.56, 1.49, 11.74], "O61": [11.83, 10.4, 1.81], "O62": [11.96, 3.03, 10.88], "O63": [12.06, 2.37, 2.12], "O64": [8.02, 4.12, -0.04], "O65": [9.77, 2.14, 0.13], "O66": [2.4, 10.34, 2.27], "O67": [8.94, 10.88, 11.44], "O68": [3.01, 8.86, 9.11], "Te69": [5.48, 11.16, 7.09], "Te70": [7.69, 6.2, 12.4], "Te71": [3.32, 7.79, 0.53], "Te72": [5.19, 7.44, 4.88], "Te73": [11.39, 11.17, 3.56], "Te74": [8.03, 11.14, 4.19], "Te75": [7.47, 2.13, 0.58], "Te76": [11.85, 6.94, 3.16], "Te77": [4.01, 3.16, 0.29], "Te78": [0.59, 5.75, 12.0], "Te79": [1.16, 2.48, 9.3], "Te80": [8.04, 5.36, 5.77], "Te81": [1.28, 10.76, 0.58], "Te82": [9.39, 3.54, 3.5], "Te83": [11.35, 5.13, 6.92], "Te84": [6.1, 4.81, 8.95], "Te85": [4.83, 1.62, 9.88], "Te86": [1.46, 3.27, 2.43], "Te87": [3.81, 4.18, 5.95], "Te88": [10.31, 9.65, 11.97], "Te89": [1.27, 9.33, 8.45], "Te90": [10.04, 9.01, 6.4], "Te91": [10.11, 3.62, 11.16], "Te92": [8.23, 7.83, 2.92], "Te93": [1.81, 8.01, 5.26], "Te94": [4.98, 8.68, 9.41], "Te95": [2.32, 5.6, 8.85], "Te96": [10.45, 1.68, 7.33], "Te97": [3.95, 10.72, 3.24], "Te98": [8.3, 7.42, 9.07], "Te99": [8.28, 11.15, 9.47], "Te100": [6.38, 9.96, 0.51], "Te101": [1.98, 1.24, 6.09], "Te102": [5.51, 5.2, 2.56], "F103": [5.56, 3.42, 4.63]}}, "gap_in_hse06_ev": 3.91, "gap_in_r2scan_ev": 3.09, "levels": [{"charges": "0/−1", "above_valence_edge_in_hse06_ev": 0.85, "below_conduction_edge_in_hse06_ev": 3.06, "above_valence_edge_in_r2scan_ev": 0.43, "notes_on_hse06": ["Here the spin changes on the atoms beside the F, and hardly on the F itself."]}], "vertical_levels": [{"from_charge": "0", "to_charge": "−1", "above_valence_edge_in_hse06_ev": 2.47, "below_conduction_edge_in_hse06_ev": 1.44}], "states_in_hse06": [{"charge": "0", "unpaired_electrons": 1, "carriers": "on or beside the defect", "lowest_of_the_charges_tried_at_fermi_levels": "below 0.85 eV", "formation_energy_in_hse06_ev": -1.86, "formation_energy_in_r2scan_ev": -2.1, "bonds_of_the_added_F": "Te at 2.00 Å", "atoms_with_most_spin": [{"atom": "Te87", "spin": 0.29, "from_the_added_atom_angstrom": 2.0, "bonds": "O at 1.80, O at 1.97, F at 2.00, O at 2.06, O at 2.06 Å"}, {"atom": "O13", "spin": 0.27, "from_the_added_atom_angstrom": 2.8, "bonds": "Te at 2.01, Te at 2.06 Å"}, {"atom": "O15", "spin": 0.17, "from_the_added_atom_angstrom": 2.7, "bonds": "Te at 1.97, Te at 2.02 Å"}], "unpaired_electrons_tried_in_either_method": [1], "starts": {"HSE06": 1, "r²SCAN": 24}, "largest_force_ev_per_angstrom": 0.049, "relaxed_positions_of_atoms_that_moved_over_0.15_angstrom": {"O3": [0.3, 6.74, 5.12], "O7": [10.03, 4.49, 5.15], "O10": [6.49, 7.03, 3.23], "O13": [5.31, 5.54, 5.76], "O14": [1.07, 7.94, 7.24], "O15": [2.25, 3.09, 5.17], "O17": [2.51, 4.69, 7.25], "O22": [4.64, 2.96, 6.85], "O27": [10.68, 3.58, 7.83], "O31": [3.94, 4.69, 1.56], "O37": [1.57, 7.49, 3.14], "O38": [3.14, 7.04, 5.67], "O41": [10.9, 10.35, 7.54], "O42": [11.42, 9.82, 4.7], "O50": [0.13, 1.51, 5.87], "O51": [2.09, 10.37, 7.06], "O52": [6.99, 5.72, 10.27], "O54": [2.33, 0.46, 4.5], "O57": [9.92, 6.09, 7.14], "O59": [4.47, 5.77, 8.91], "O63": [12.17, 2.49, 2.27], "Te72": [4.92, 7.32, 4.91], "Te73": [11.25, 11.28, 3.55], "Te80": [8.43, 5.33, 5.79], "Te83": [11.51, 5.09, 6.94], "Te86": [1.55, 3.41, 2.44], "Te87": [3.81, 4.13, 5.76], "Te93": [1.63, 8.14, 5.2], "F103": [4.67, 3.37, 4.12]}}, {"charge": "−1", "unpaired_electrons": 0, "lowest_of_the_charges_tried_at_fermi_levels": "above 0.85 eV", "formation_energy_in_hse06_ev": -1.02, "formation_energy_in_r2scan_ev": -1.67, "correction_included_in_hse06_ev": 0.03, "bonds_of_the_added_F": "Te at 2.18, Te at 2.27 Å", "other_minima": [{"uncorrected_energy_over_this_in_hse06_ev": 0.22, "unpaired_electrons": 0}], "unpaired_electrons_tried_in_either_method": [0], "starts": {"HSE06": 2, "r²SCAN": 17}, "largest_force_ev_per_angstrom": 0.029, "relaxed_positions_of_atoms_that_moved_over_0.15_angstrom": {"O15": [2.26, 3.04, 5.17], "O22": [4.62, 2.88, 6.78], "O31": [3.87, 4.61, 1.62], "O39": [10.47, 8.45, 10.61], "O50": [0.11, 1.54, 5.89], "O52": [6.91, 5.74, 10.27], "O54": [2.28, 0.44, 4.49], "O59": [4.43, 5.69, 8.79], "Te87": [3.72, 4.11, 5.79], "Te102": [5.46, 5.0, 2.55], "F103": [4.64, 3.4, 3.95]}}]}